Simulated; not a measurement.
{"material": "amorphous Si₀.₇Al₀.₃O₁.₅₉N₀.₁₈ on monolayer MoS₂", "family": "amorphous insulators on monolayer channels", "design": {"channel": "MoS2", "host": "Si", "guest": "Al", "share": 0.3, "nitrogen": 0.1}, "what": "one periodic stack of amorphous Si₀.₇Al₀.₃O₁.₅₉N₀.₁₈ and monolayer MoS₂, with two interfaces", "formula": "Al14Mo12H8N8O79S24Si33", "method": "A stack is periodic, with one perfect trigonal prismatic sheet of 12 formula units between the two faces of a film of the insulator. The film was melted and quenched alone by the learned potential PET-MAD, with every mass set to 25 u, and four hydrogens on each face, which extra anions balance (two H₂O in an oxide). Restraints kept it within 21 Å, the anions apart, and each hydrogen on an anion near its face. That potential, with D3's dispersion, laid the sheet on the film and set the stack's height. Then r²SCAN+rVV10 relaxed its atoms for up to about eight steps at Γ, and r²SCAN at one other k-point lined up the sheet and the film's middle by the potentials at their atoms. The insulator's edges are medians over 6 cells of the glass alone, which PET-MAD quenched and r²SCAN relaxed. They are from PBE0 with 1/ε∞ of exact exchange, in one snapshot of PET-MAD's zero-point and 300 K vibrations. The sheet is cut from the 2H crystal, as r²SCAN+rVV10 relaxes that. Its edges are the free sheet's in HSE06, each moved as spin–orbit coupling moves r²SCAN's. The code is our DFT code, but for the crystal, the spin–orbit shifts and the glass's ε∞, which are VASP's.", "check_against_measurements": {"summary": "This method failed its check, against 20 barriers for holes by photoemission on MoS₂ and WS₂ of one or more layers. A change of insulator was 1.31 eV off (root mean square), where 0.5 was allowed and predicting no change gives 1.28. The values were 1.0 eV off, and the worst, one each of TiO₂ and ZnO, 2.5 eV. Three changes of channel on silica were 0.95 eV off, against 0.57. Six conduction edges by internal photoemission were from 0.4 eV too low to 1.4 eV too high. These figures are from before hydrogen was tethered to the anions in the melt. The channel's gap, which the barrier for electrons subtracts, is unchecked, as are the density, the permittivity and the bonds.", "properties": {}}, "caveats": ["The barriers rest on the dipoles of the film's faces, which the potential and the assumed amount of hydrogen set, and the standard errors leave that out. The potential feels no long-range field, and nothing keeps a film unpolarised. So a stack's barriers are for the film's middle, between faces whose own can differ by 2 eV. An insulator that is grown on a sheet may meet it quite differently, and its screening of the sheet's gap isn't included.", "A stack has a gap if r²SCAN gives it over 0.3 eV at its one k-point. The others are averaged in, and the mean is unsound if they are the majority.", "By our own rule, a cell is partly crystallised if its cations' strongest Bragg peak is over half a perfect crystal's. Glassy ones have 0.15 to 0.4 of it, and some lie between.", "The hybrid's gaps of these glasses can miss those of real films by about 2 eV either way. Silica's is 9.9 eV against a measured 8.9 (Afanas'ev and Stesmans, 2000).", "The quick quench leaves defects in some films, such as molecules of water, or silicon with under four anions."], "against_photoemission": "This very pair wasn't compared. In the check's SiO₂ on monolayer MoS₂, the insulator's conduction edge over the channel's valence edge is 1.41 eV above one group's measured value. In the check's SiO₂ on multilayer MoS₂, the insulator's conduction edge over the channel's valence edge is 0.97 eV above one group's measured value. Nitrogen moves the valence edge, and this design may miss by another amount.", "this_stack": {"electron_barrier_ev": 3.64, "hole_barrier_ev": 2.35, "r2scan_gap_at_one_k_point_ev": 1.538}, "mean_of_all_stacks": {"electron_barrier_ev": 2.873, "hole_barrier_ev": 3.122, "percent_with_a_gap": 93.75}, "partly_crystallised": false, "strongest_bragg_peak_of_the_cations": 0.305, "closest_pair_across_without_hydrogen": {"atoms": "S–N", "angstrom": 3.06}, "hydrogens_on_no_anion": 0, "oxygens_with_two_or_more_hydrogens": 1, "silicons_with_under_four_anions": 0, "quench_ps": 13.8, "structure_from_learned_potential": {"lattice_angstrom": [[11.0, 0.0, 0.0], [-5.5, 9.526, 0.0], [0.0, 0.0, 26.369]], "sites_fractional": [["Mo", 0.1729, 0.6709, 0.0599], ["S", 0.8406, 0.3375, 0.0017], ["S", 0.8398, 0.3379, 0.1192], ["Mo", 0.3397, 0.0035, 0.0602], ["S", 0.0061, 0.6711, 0.0011], ["S", 0.0068, 0.6713, 0.119], ["Mo", 0.1721, 0.1706, 0.0605], ["S", 0.8403, 0.8381, 0.0018], ["S", 0.8399, 0.8379, 0.1194], ["Mo", 0.3403, 0.5061, 0.0604], ["S", 0.0064, 0.1721, 0.0018], ["S", 0.0065, 0.1715, 0.1197], ["Mo", 0.5064, 0.8373, 0.06], ["S", 0.1729, 0.5037, 0.0012], ["S", 0.1737, 0.5056, 0.1192], ["Mo", 0.5083, 0.3375, 0.0605], ["S", 0.1726, 0.0044, 0.0012], ["S", 0.1729, 0.003, 0.1185], ["Mo", 0.6734, 0.6715, 0.0603], ["S", 0.3414, 0.3384, 0.0025], ["S", 0.3409, 0.339, 0.119], ["Mo", 0.8403, 0.0044, 0.0604], ["S", 0.5065, 0.6712, 0.0013], ["S", 0.5067, 0.672, 0.1192], ["Mo", 0.6727, 0.1698, 0.0604], ["S", 0.3399, 0.8377, 0.0011], ["S", 0.3395, 0.837, 0.1189], ["Mo", 0.8404, 0.505, 0.0602], ["S", 0.5058, 0.1698, 0.0016], ["S", 0.5061, 0.1702, 0.1194], ["Mo", 0.0056, 0.8369, 0.0602], ["S", 0.6739, 0.5046, 0.0014], ["S", 0.6742, 0.5053, 0.1192], ["Mo", 0.0071, 0.3378, 0.0607], ["S", 0.6738, 0.004, 0.0011], ["S", 0.6727, 0.0034, 0.1192], ["O", 0.2756, 0.1461, 0.4576], ["N", 0.3073, 0.5359, 0.7118], ["O", 0.6327, 0.2845, 0.8976], ["O", 0.8982, 0.8398, 0.8248], ["O", 0.3884, 0.5549, 0.8776], ["O", 0.5952, 0.7973, 0.3306], ["O", 0.3855, 0.5611, 0.4918], ["Si", 0.0515, 0.2962, 0.5087], ["Al", 0.362, 0.2767, 0.6897], ["O", 0.6535, 0.0343, 0.2847], ["Si", 0.9482, 0.303, 0.3985], ["O", 0.3033, 0.1897, 0.7505], ["Si", 0.8143, 0.8847, 0.8685], ["Si", 0.6225, 0.2954, 0.6445], ["Al", 0.736, 0.5436, 0.5678], ["O", 0.4461, 0.2286, 0.6405], ["O", 0.6415, 0.9862, 0.5581], ["O", 0.4364, 0.9683, 0.6102], ["O", 0.0692, 0.9752, 0.5175], ["O", 0.0647, 0.7256, 0.8456], ["Si", 0.2267, 0.7394, 0.468], ["N", 0.6872, 0.7282, 0.8917], ["Al", 0.3146, 0.8002, 0.5835], ["O", 0.0097, 0.5813, 0.5969], ["O", 0.2006, 0.0411, 0.6705], ["O", 0.5931, 0.9994, 0.3808], ["Si", 0.2783, 0.9014, 0.3298], ["O", 0.9743, 0.1673, 0.2509], ["Si", 0.6632, 0.3562, 0.8414], ["O", 0.2517, 0.645, 0.4238], ["O", 0.0699, 0.4065, 0.6465], ["O", 0.4864, 0.4281, 0.7236], ["Si", 0.7865, 0.9506, 0.6731], ["Si", 0.0304, 0.7311, 0.6127], ["O", 0.6635, 0.2077, 0.6057], ["Si", 0.7429, 0.0267, 0.7854], ["N", 0.0669, 0.3493, 0.4478], ["N", 0.5572, 0.2411, 0.7962], ["O", 0.185, 0.857, 0.596], ["Si", 0.9677, 0.1066, 0.3098], ["O", 0.5433, 0.1021, 0.4647], ["O", 0.1256, 0.132, 0.3196], ["O", 0.158, 0.0155, 0.8468], ["O", 0.208, 0.2767, 0.6668], ["O", 0.4675, 0.3752, 0.4866], ["O", 0.6393, 0.252, 0.3294], ["Si", 0.1071, 0.1098, 0.6427], ["Al", 0.7183, 0.7474, 0.738], ["O", 0.8186, 0.5689, 0.4148], ["O", 0.258, 0.888, 0.4496], ["Si", 0.4267, 0.5362, 0.7479], ["O", 0.7971, 0.9597, 0.7402], ["Si", 0.9781, 0.7036, 0.7306], ["O", 0.2207, 0.961, 0.2841], ["O", 0.7922, 0.2388, 0.4248], ["O", 0.3987, 0.0187, 0.7289], ["O", 0.09, 0.428, 0.5469], ["N", 0.9424, 0.0185, 0.9007], ["O", 0.1741, 0.2551, 0.5175], ["Si", 0.1139, 0.513, 0.599], ["O", 0.0967, 0.2177, 0.8227], ["O", 0.0182, 0.5947, 0.7534], ["Si", 0.7352, 0.6548, 0.4017], ["Al", 0.7575, 0.1988, 0.3121], ["Al", 0.2407, 0.4046, 0.8494], ["Si", 0.5213, 0.5425, 0.4943], ["Si", 0.052, 0.8559, 0.8253], ["O", 0.316, 0.3897, 0.4077], ["Si", 0.553, 0.1365, 0.7485], ["O", 0.99, 0.4505, 0.3697], ["O", 0.6391, 0.2488, 0.7014], ["Si", 0.1658, 0.3996, 0.6914], ["Al", 0.4529, 0.3282, 0.786], ["O", 0.7059, 0.6419, 0.3396], ["O", 0.1953, 0.1261, 0.5903], ["Si", 0.7469, 0.8099, 0.339], ["Si", 0.2372, 0.117, 0.2834], ["O", 0.5775, 0.4491, 0.8384], ["O", 0.2952, 0.7534, 0.5212], ["O", 0.6127, 0.034, 0.764], ["Si", 0.0149, 0.2881, 0.7932], ["O", 0.8895, 0.7431, 0.4835], ["O", 0.7082, 0.9897, 0.4642], ["O", 0.1444, 0.7682, 0.3542], ["O", 0.3969, 0.2313, 0.2991], ["Si", 0.6112, 0.0428, 0.6093], ["O", 0.2026, 0.1489, 0.2259], ["Si", 0.6565, 0.0837, 0.4329], ["Al", 0.2432, 0.0153, 0.7332], ["O", 0.8651, 0.9352, 0.3052], ["Al", 0.3163, 0.0552, 0.6061], ["Si", 0.919, 0.8468, 0.5295], ["O", 0.6768, 0.0045, 0.657], ["O", 0.6116, 0.6102, 0.4423], ["Si", 0.4834, 0.2087, 0.3451], ["O", 0.2206, 0.2637, 0.8957], ["O", 0.6999, 0.4544, 0.6254], ["O", 0.0182, 0.7442, 0.6724], ["O", 0.8303, 0.4466, 0.8347], ["O", 0.8523, 0.3069, 0.2555], ["O", 0.351, 0.4189, 0.7991], ["Si", 0.8857, 0.5974, 0.4714], ["O", 0.8039, 0.8914, 0.5365], ["Al", 0.0023, 0.5564, 0.8181], ["O", 0.49, 0.296, 0.3952], ["Si", 0.5557, 0.9198, 0.3257], ["O", 0.0942, 0.866, 0.7616], ["O", 0.0914, 0.4392, 0.8266], ["O", 0.3739, 0.0447, 0.3634], ["Si", 0.7678, 0.0113, 0.5206], ["Al", 0.2615, 0.4881, 0.4423], ["Al", 0.0918, 0.6183, 0.3878], ["O", 0.6166, 0.5876, 0.5448], ["O", 0.72, 0.9342, 0.8349], ["O", 0.7093, 0.7818, 0.6738], ["O", 0.9052, 0.7412, 0.5802], ["Al", 0.5643, 0.6074, 0.8442], ["O", 0.8268, 0.6758, 0.7434], ["O", 0.2661, 0.6438, 0.6118], ["Si", 0.3836, 0.3076, 0.4338], ["N", 0.5653, 0.666, 0.7784], ["O", 0.3402, 0.0909, 0.5368], ["O", 0.0499, 0.3062, 0.7348], ["O", 0.8518, 0.1901, 0.801], ["O", 0.0488, 0.6349, 0.4587], ["Al", 0.372, 0.0537, 0.4713], ["Si", 0.2087, 0.1286, 0.523], ["O", 0.9028, 0.1656, 0.5274], ["N", 0.9424, 0.0377, 0.6474], ["O", 0.3896, 0.8519, 0.3129], ["N", 0.908, 0.1907, 0.3468], ["Si", 0.0886, 0.1081, 0.8703], ["O", 0.8087, 0.8282, 0.3976], ["O", 0.8096, 0.4953, 0.5177], ["H", 0.7929, 0.2987, 0.2272], ["H", 0.9116, 0.2629, 0.2452], ["H", 0.2179, 0.1, 0.1985], ["H", 0.0455, 0.165, 0.2296], ["H", 0.7144, 0.3067, 0.9176], ["H", 0.4, 0.6005, 0.91], ["H", 0.2659, 0.276, 0.9289], ["H", 0.7224, 0.6825, 0.9165]]}, "structure_after_r2scan": {"lattice_angstrom": [[11.0, 0.0, 0.0], [-5.5, 9.526, 0.0], [0.0, 0.0, 26.369]], "sites_fractional": [["Mo", 0.1738, 0.6674, 0.0624], ["S", 0.8408, 0.3335, 0.0037], ["S", 0.84, 0.3337, 0.1218], ["Mo", 0.341, 0.0003, 0.0625], ["S", 0.0069, 0.6669, 0.003], ["S", 0.0071, 0.6672, 0.1216], ["Mo", 0.1734, 0.1671, 0.0627], ["S", 0.8401, 0.8338, 0.0036], ["S", 0.8405, 0.8339, 0.1219], ["Mo", 0.3405, 0.5013, 0.0628], ["S", 0.0072, 0.1682, 0.0037], ["S", 0.0074, 0.167, 0.1221], ["Mo", 0.5074, 0.8341, 0.0625], ["S", 0.1738, 0.5003, 0.0032], ["S", 0.1742, 0.5014, 0.1221], ["Mo", 0.5083, 0.3335, 0.0627], ["S", 0.1737, 0.0005, 0.0031], ["S", 0.1734, 0.9991, 0.1209], ["Mo", 0.6737, 0.6671, 0.0627], ["S", 0.3417, 0.3343, 0.0042], ["S", 0.3413, 0.3343, 0.1217], ["Mo", 0.8408, 0.0008, 0.0625], ["S", 0.5067, 0.6672, 0.0035], ["S", 0.5072, 0.6677, 0.122], ["Mo", 0.6734, 0.1662, 0.0627], ["S", 0.3408, 0.8339, 0.0031], ["S", 0.3406, 0.8337, 0.1218], ["Mo", 0.8406, 0.501, 0.0625], ["S", 0.5069, 0.1661, 0.0036], ["S", 0.5072, 0.1665, 0.1221], ["Mo", 0.0063, 0.8331, 0.0623], ["S", 0.6741, 0.5007, 0.0033], ["S", 0.6742, 0.5005, 0.122], ["Mo", 0.0078, 0.334, 0.063], ["S", 0.6743, 0.0005, 0.003], ["S", 0.674, 0.0002, 0.1219], ["O", 0.2753, 0.1464, 0.4571], ["N", 0.3039, 0.5329, 0.7123], ["O", 0.632, 0.2876, 0.8975], ["O", 0.899, 0.8402, 0.8253], ["O", 0.3874, 0.5531, 0.877], ["O", 0.5983, 0.8038, 0.3284], ["O", 0.3858, 0.563, 0.4909], ["Si", 0.0502, 0.2966, 0.5088], ["Al", 0.361, 0.2768, 0.689], ["O", 0.6575, 0.0419, 0.2833], ["Si", 0.95, 0.3061, 0.3984], ["O", 0.303, 0.189, 0.7499], ["Si", 0.8137, 0.8843, 0.8686], ["Si", 0.6214, 0.295, 0.6434], ["Al", 0.7354, 0.543, 0.5661], ["O", 0.4448, 0.2276, 0.6401], ["O", 0.6398, 0.9848, 0.5576], ["O", 0.4344, 0.9673, 0.6097], ["O", 0.0691, 0.9741, 0.5168], ["O", 0.0654, 0.7257, 0.8453], ["Si", 0.2273, 0.7406, 0.4674], ["N", 0.6852, 0.7279, 0.8916], ["Al", 0.3123, 0.7987, 0.5835], ["O", 0.0069, 0.5803, 0.597], ["O", 0.1986, 0.0404, 0.6699], ["O", 0.5959, 0.0055, 0.379], ["Si", 0.2804, 0.9046, 0.3285], ["O", 0.9776, 0.1728, 0.2511], ["Si", 0.6628, 0.3565, 0.8405], ["O", 0.2521, 0.6464, 0.4229], ["O", 0.0662, 0.4053, 0.6469], ["O", 0.4857, 0.4277, 0.7231], ["Si", 0.7853, 0.9507, 0.672], ["Si", 0.0283, 0.7309, 0.6122], ["O", 0.6611, 0.2064, 0.6046], ["Si", 0.7422, 0.0258, 0.7848], ["N", 0.0662, 0.3524, 0.4483], ["N", 0.5574, 0.2408, 0.7954], ["O", 0.1833, 0.8564, 0.5955], ["Si", 0.9701, 0.1094, 0.3096], ["O", 0.5444, 0.1069, 0.4634], ["O", 0.1278, 0.1336, 0.3196], ["O", 0.1579, 0.016, 0.8474], ["O", 0.2062, 0.2759, 0.6664], ["O", 0.4661, 0.376, 0.486], ["O", 0.6406, 0.2557, 0.3289], ["Si", 0.1057, 0.1091, 0.6421], ["Al", 0.7169, 0.7487, 0.7373], ["O", 0.8199, 0.5728, 0.4127], ["O", 0.2622, 0.8903, 0.4491], ["Si", 0.425, 0.5345, 0.7477], ["O", 0.7973, 0.9595, 0.7397], ["Si", 0.977, 0.7046, 0.7302], ["O", 0.2228, 0.9639, 0.2826], ["O", 0.7927, 0.2433, 0.4235], ["O", 0.3991, 0.0197, 0.7274], ["O", 0.0903, 0.4275, 0.5475], ["N", 0.9407, 0.019, 0.9011], ["O", 0.1723, 0.2543, 0.517], ["Si", 0.1114, 0.5122, 0.5994], ["O", 0.0957, 0.2171, 0.8226], ["O", 0.0173, 0.5953, 0.7527], ["Si", 0.7341, 0.656, 0.3999], ["Al", 0.7606, 0.2035, 0.313], ["Al", 0.2399, 0.4038, 0.8487], ["Si", 0.5213, 0.5438, 0.4931], ["Si", 0.0528, 0.8565, 0.8252], ["O", 0.3136, 0.3895, 0.4075], ["Si", 0.5535, 0.1367, 0.7473], ["O", 0.9928, 0.4528, 0.3687], ["O", 0.6401, 0.2494, 0.7004], ["Si", 0.1628, 0.3973, 0.6913], ["Al", 0.4526, 0.3273, 0.7851], ["O", 0.7057, 0.6451, 0.3378], ["O", 0.1942, 0.1258, 0.5898], ["Si", 0.7483, 0.8135, 0.3378], ["Si", 0.2389, 0.1199, 0.2829], ["O", 0.5774, 0.449, 0.8377], ["O", 0.2897, 0.7495, 0.5214], ["O", 0.6125, 0.0336, 0.7633], ["Si", 0.0129, 0.2868, 0.793], ["O", 0.8882, 0.7438, 0.4823], ["O", 0.7072, 0.9922, 0.4631], ["O", 0.1476, 0.7704, 0.3529], ["O", 0.3985, 0.235, 0.2982], ["Si", 0.6091, 0.0416, 0.6087], ["O", 0.2043, 0.1503, 0.2252], ["Si", 0.6576, 0.0881, 0.4319], ["Al", 0.2431, 0.0149, 0.7323], ["O", 0.8681, 0.9377, 0.304], ["Al", 0.3146, 0.0543, 0.6056], ["Si", 0.9179, 0.847, 0.5286], ["O", 0.6745, 0.0041, 0.6567], ["O", 0.6098, 0.6088, 0.4403], ["Si", 0.4845, 0.2119, 0.3445], ["O", 0.2188, 0.2633, 0.8958], ["O", 0.6983, 0.4537, 0.6238], ["O", 0.0165, 0.7455, 0.6719], ["O", 0.8305, 0.4453, 0.8339], ["O", 0.8627, 0.3194, 0.2587], ["O", 0.3504, 0.4169, 0.7989], ["Si", 0.8852, 0.5988, 0.4697], ["O", 0.8034, 0.8924, 0.5349], ["Al", 0.0021, 0.5569, 0.8173], ["O", 0.4898, 0.2986, 0.3945], ["Si", 0.5591, 0.9265, 0.324], ["O", 0.094, 0.8666, 0.7615], ["O", 0.091, 0.4388, 0.8261], ["O", 0.3745, 0.0476, 0.3622], ["Si", 0.7664, 0.0122, 0.5196], ["Al", 0.26, 0.4885, 0.4422], ["Al", 0.0931, 0.6205, 0.3869], ["O", 0.6181, 0.5899, 0.5432], ["O", 0.7198, 0.9327, 0.8341], ["O", 0.7079, 0.782, 0.673], ["O", 0.9039, 0.7409, 0.5792], ["Al", 0.564, 0.6074, 0.8432], ["O", 0.8265, 0.6783, 0.7435], ["O", 0.2635, 0.6429, 0.6124], ["Si", 0.3821, 0.3078, 0.4333], ["N", 0.5636, 0.6659, 0.7775], ["O", 0.3399, 0.0914, 0.5365], ["O", 0.0465, 0.3018, 0.7345], ["O", 0.8501, 0.1888, 0.8016], ["O", 0.0492, 0.6383, 0.457], ["Al", 0.373, 0.0558, 0.4713], ["Si", 0.2075, 0.1284, 0.5226], ["O", 0.9006, 0.1665, 0.527], ["N", 0.9402, 0.0393, 0.6457], ["O", 0.3931, 0.8577, 0.3106], ["N", 0.9096, 0.1917, 0.3472], ["Si", 0.0868, 0.1077, 0.8702], ["O", 0.8074, 0.8298, 0.3966], ["O", 0.8096, 0.4958, 0.5159], ["H", 0.8092, 0.323, 0.2304], ["H", 0.9209, 0.2758, 0.2472], ["H", 0.2088, 0.0903, 0.1995], ["H", 0.0496, 0.1714, 0.2301], ["H", 0.7128, 0.2936, 0.914], ["H", 0.3992, 0.6029, 0.9084], ["H", 0.2654, 0.2761, 0.9287], ["H", 0.7171, 0.6806, 0.917]]}, "definitions": "The barrier for holes is the channel's valence edge less the insulator's, and that for electrons is the insulator's conduction edge less the channel's. By our own rule, the glass's valence edge passes over one filled level for every 20 anions, which in oxides usually puts it 0.2 to 0.7 eV under the highest, and with nitrogen can put it further. Its conduction edge passes over up to as many empty levels that are spread over fewer than ten atoms.", "run_times": ["r²SCAN and HSE06 on the channel in our DFT code, 2 runs (3 to 12 atoms): 8 to 30 s each on 16 vCPUs (AMD EPYC, Intel Xeon).", "melt, quench and vibrations of the glass with PET-MAD, 6 runs (119 atoms): 1,341 to 2,160 s each on 4 vCPUs (AMD EPYC, Intel Xeon).", "r²SCAN relaxation of the glass in our DFT code, 6 runs (119 atoms): 107 to 405 s each on 16 vCPUs (AMD EPYC, Intel Xeon).", "levels of the glass in our DFT code, once with HSE06 and twice with dielectric-dependent PBE0, 6 runs (119 atoms): 224 to 442 s each on 16 vCPUs (AMD EPYC, Intel Xeon).", "melt and quench of the film with PET-MAD, 16 runs (142 atoms): 2,195 to 3,516 s each on 4 vCPUs (AMD EPYC).", "relaxation of the sheet on the film with PET-MAD and D3, 16 runs (178 atoms): 545 to 875 s each on 4 vCPUs (AMD EPYC).", "r²SCAN+rVV10 relaxation of the stack in our DFT code, 16 runs (178 atoms): 58 to 179 s each on 16 vCPUs (AMD EPYC, Intel Xeon)."]}